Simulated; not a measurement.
{"formula": "Ge3Sb2O9", "space_group": "P6_3/m", "property": "point defect", "of": {"defect": "Dy on Sb's site"}, "method": {"name": "r²SCAN+rVV10 supercell at one k-point, searched from several starting structures in PBEsol, corrected for its size, and set against HSE06's band edges, with the 4f electrons of Dy held in the core, as many as Dy³⁺ has", "program": "VASP 6.6.1, with our DFT code for the band edges and the permittivity, and pydefect 0.10.1 for the correction", "known_error": "This sort of defect wasn't checked systematically, but donors' levels deeper than 0.1 eV were 0.4 eV from measured ones on average, and anion vacancies' 0.6 eV; any level at which the 4f shell of Dy gains or loses an electron is missing, and so is any charge that needs one; formation energies were 0.5 eV off for Schottky and Frenkel pairs, nearly all in halides, and a like calculation of neutral oxygen vacancies was 0.8 eV off."}, "notes": ["Charges from +2 to −2 were calculated, in a supercell of 84 atoms whose images lie 9.5 Å apart. There, at one mean-value k-point, away from Γ, VASP relaxed twelve defect structures with PBEsol, and then, with r²SCAN+rVV10, the best at each charge that the defect held. A relaxation stops, often at its first step in the second functional, once it is predicted to gain under 4 meV more in the first or 8 meV in the second, and that gain is counted. One that runs out of steps may have up to 50 meV left. The size correction (after Kumagai and Oba) uses a static permittivity of 6.8 to 9.0 by axis.", "An electron that might trap itself beside it wasn't sought. Only the nearest neighbours are listed, so longer bonds may be left out.", "The remaining notes are on the crystal's structure and ground state.", "The gap in r²SCAN+rVV10 is typically 20 to 30% too narrow, by our tests."], "caution": "Some of these results are doubtful; see the notes after them.", "values": {"stable_charges": null, "transition_levels": null, "formation_energy_with_fermi_level_at_valence_band_top_eV": null, "formation_energy_with_fermi_level_in_mid_gap_eV": null}, "structure": {"cell": {"a": 7.061, "c": 9.54}, "sites": [["Ge", "6h", 0.0815, 0.29, 0.25], ["Sb", "4f", "1/3", "2/3", 0.5184], ["O", "6h", 0.2649, 0.1917, 0.25], ["O", "12i", 0.0976, 0.433, 0.0985]], "relaxed_in": "r²SCAN+rVV10", "starting_structure": "a measured one from the Crystallography Open Database"}, "ground_state": {"method": "r²SCAN+rVV10", "program": "our DFT code", "energy_above_hull_meV_per_atom": 54, "magnetic_order": "none"}, "notes_on_the_results": {"notes": ["The band edges are HSE06's, by our DFT code, 4.5 eV apart. Aligned by the mean electrostatic potential, HSE06's valence-band top lies 0.50 eV below r²SCAN+rVV10's, and its conduction-band bottom 0.37 eV above r²SCAN+rVV10's, whose gap is 3.60 eV with the supercell's settings. These values leave out spin–orbit coupling, which narrows the ground state's gap by 0.02 eV. Unless it is said below, a deep level stays put while those edges move, so its depth changes by that edge's shift.", "The defect's levels aren't settled, since at a charge of +2 and −2 the whole cell rearranged. Started from the same rearrangement, the perfect supercell gains nothing that matters in PBEsol, so the rearrangement is the defect's own, and reaches too far for this cell.", "The study goes on without counting those runs of the defect, so none of the numbers below is settled. That leaves no calculated state at a charge of +2 and −2, though one there may be stable. It may lie far lower, so any formation energy below may be far too high, and any charge beyond those that were calculated is a guess. As the Fermi level rises through the gap, the defect's charge goes from +1 to 0. (+1/0) lies 0.04 eV above the valence-band top and 4.43 eV below the conduction-band bottom: its hole traps itself on a pair of O that were 3.01 Å apart. That comes from the closed shell's own orbital, counted from the band edge, which avoids the self-interaction that spreads such a carrier. This level moves with that edge, so HSE06's shift is no part of its depth. This study doesn't try the perfect crystal, which may trap a hole as deeply by itself.", "At a charge of 0, it has 6 O at 2.19 to 2.52 Å, where Sb had 3 O at 2.00 Å. At a charge of +1 the defect has the trapped hole. It is shared by two O, which close from 3.01 to 2.35 Å and hold 49% and 38% of its orbital.", "Formation energy, not settled: 0.89 eV with the Fermi level in mid-gap (0.85 eV at the valence-band top and 0.89 eV at the conduction-band bottom), under the conditions of growth that favour the defect most, with chemical potentials, counted from the elements at 0 K, of −7.27 eV for Dy and −0.35 eV for Sb, in equilibrium with solid Sb₂O₃ from the Materials Project and solid Dy₃Sb₅O₁₂ from the Materials Project. These energies put the crystal 54 meV per atom above its competing phases of other formulas, so it is taken as level with them, which narrows the chemical potentials' range or fixes them.", "At a charge of +2 and −2 at least one starting structure didn't settle, or rearranged the whole cell, and is left out. The 4f electrons of Dy are held in the core, so any band edge, level or trapping that they would bring is left out.", "These further numbers aren't settled. States at a charge of +2 and −2 aren't counted, since the whole cell rearranged. If they are counted, then by r²SCAN+rVV10's own states, at +2, 0 and −2, without the trapped one, (0/−2) lies 1.16 eV below the conduction-band bottom, and the uncounted state at a charge of +2 misses being stable by 0.94 eV. The distortion that traps the hole costs 1.50 eV, so that its light would peak at 2.93 eV."]}, "run_times": {"this_property": ["Our DFT code, r²SCAN single point (28 atoms, 48 k-points): 13 s on 4 vCPUs (AMD EPYC).", "Our DFT code, r²SCAN single point (28 atoms, 108 k-points): 10 s on 16 vCPUs (AMD EPYC).", "Our DFT code, r²SCAN single point with band energies, 3 runs (28 atoms, 48 k-points): from 8 s (bands at 14 k-points) to 14 s (bands at 39 k-points) on 16 vCPUs (AMD EPYC), summing to 31 s.", "Our DFT code, HSE06 single point with band energies (28 atoms, 18 k-points, bands at 1 k-point): 85 s on 16 vCPUs (Intel Xeon).", "Our DFT code, r²SCAN single point with band energies (28 atoms, 48 k-points, bands at 4 k-points): 11 s on 4 vCPUs (AMD EPYC).", "Our DFT code, r²SCAN DFPT Γ-point phonons, permittivity and Born charges with their ground state (28 atoms, 48 k-points, further k-points of its own for the field's response): 7 s on one H100 GPU.", "pydefect, finite-size charge corrections, 15 runs: 2 to 4 s each on 4 vCPUs (AMD EPYC), summing to 44 s.", "Its runs, timed or not, include those on the perfect crystal, and any on an element, but not those behind its hull of competing phases."]}}